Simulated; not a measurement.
{"formula": "Cd3In4Cl10", "space_group": "I4/mmm", "property": "relaxed structure and formation energy", "method": {"name": "r²SCAN+rVV10", "program": "dft"}, "notes": ["A learned potential took the relaxation's first steps, and DFT finished it. No distortion of lower symmetry was looked for, except any that an order of spins or orbitals brings, so the crystal may be unstable against one.", "The hull is built from a list of measured and predicted phases of these elements, in the same method. Most of those were relaxed by a learned potential and then loosely by DFT, which in a few left the potential's cell as it was.", "A label such as Cd1 counts that element's sites, in the structure's order.", "The formation energy is relative to hcp Cd, fcc In and Cl₂ molecules.", "Our list of phases has no other structure of this formula, so none was compared.", "The gap of a halide in r²SCAN+rVV10 is typically 25 to 35% too narrow, by our tests."], "structure": {"cell": {"a": 5.151, "c": 35.776}, "sites": [["Cd", "2a", 0, 0, 0], ["Cd", "4e", 0, 0, 0.1454], ["In", "4e", 0, 0, 0.2998], ["In", "4e", 0, 0, 0.4314], ["Cl", "4c", 0, 0.5, 0], ["Cl", "4e", 0, 0, 0.0717], ["Cl", "4e", 0, 0, 0.2164], ["Cl", "8g", 0, 0.5, 0.1397]], "relaxed_in": "r²SCAN+rVV10", "before_relaxation": {"source": "a calculated one from the Alexandria database", "space_group": "I4/mmm", "cell": {"a": 5.262, "c": 36.321}, "sites": [["Cd", "2a", 0, 0, 0], ["Cd", "4e", 0, 0, 0.1455], ["In", "4e", 0, 0, 0.2996], ["In", "4e", 0, 0, 0.4318], ["Cl", "4c", 0, 0.5, 0], ["Cl", "4e", 0, 0, 0.0717], ["Cl", "4e", 0, 0, 0.216], ["Cl", "8g", 0, 0.5, 0.1405]]}}, "values": {"formation_energy_eV_per_atom": -1.179, "energy_above_hull_meV_per_atom": 61, "cohesive_energy_eV_per_atom": 2.81, "band_gap_eV": 2.27, "gap_is_direct": false, "least_direct_gap_eV": 2.46, "density_g_per_cm3": 4.03, "volume_Å3_per_atom": 27.92, "magnetic_order": "none", "dimensions_of_bonding": 3, "is_polar": false, "nearest_neighbours_Å": {"Cd–Cl": 2.54, "In–Cl": 2.98}, "neighbours": {"Cd1 and Cd2": "6 Cl at 2.54 to 2.63 Å [CdCl₆ octahedron, angles 86 to 94°]", "In1": "5 Cl (1 at 2.98 and 4 at 3.36 Å) [4 more Cl at 3.69 Å]", "In2": "12 Cl (4 at 3.56, 4 at 3.62 and 4 at 3.64 Å) [InCl₁₂ cuboctahedron]", "Cl1, Cl2 and Cl4": "2 Cd at 2.57 to 2.63 Å (171 to 180° apart) and 4 In at 3.36 to 3.64 Å", "Cl3": "1 Cd at 2.54 Å and 1 In at 2.98 Å (Cd–Cl–In 180°)"}, "lowest_mixture_of_other_formulas": [{"formula": "CdInCl3", "space_group": "Pnma", "share_of_atoms": 0.882, "formation_energy_eV_per_atom": -1.271, "structure_is_by_analogy": true}, {"formula": "In7Cl9", "space_group": "Pa-3", "share_of_atoms": 0.105, "formation_energy_eV_per_atom": -1.137, "structure_is_from": "the Materials Project"}, {"formula": "In", "share_of_atoms": 0.013}], "energy_above_that_mixture_meV_per_atom": 61}, "notes_on_the_results": {"notes": ["Through its 6 Cl, Cd1 shares faces with 8 In, and corners with 6 Cd (Cd–Cl–Cd 180°). Through its 6 Cl, Cd2 shares faces with 4 In, edges with 4 In, and corners with 5 Cd (Cd–Cl–Cd 171 to 180°) and 1 In. Through its 5 Cl, In1 shares a face with 1 In, edges with 4 Cd, and corners with 1 Cd and 8 In (In–Cl–In 100 to 175°). Through its 12 Cl, In2 shares faces with 8 Cd and 6 In, and corners with 12 In.", "No moments survive from a start with parallel spins.", "The band gap is indirect, from a point near k = (0.44, 0, 0) to the zone-boundary point k = (0, 0, 1). The least direct gap lies at the zone-boundary point k = (0, 0, 1). Here k is in the reciprocal axes of the conventional cell."], "on_the_method": {"known_error": "On compounds with a large volume per atom in our tests, it missed measured formation enthalpies by 0.06 eV per atom and volumes by 1.7% on average. Its competing phases and elements may have used any of our builds. Put on one zero, their energies agreed within 0.13 meV per atom in nine of ten, but about one magnetic run in fifty ended in another state."}}, "run_times": {"relaxation_and_ground_state": ["The learned potential PET-MAD, first guess at the structure, which DFT may not use (17 atoms): 15 s on 4 vCPUs (AMD EPYC).", "r²SCAN+rVV10 single point (17 atoms, 25 k-points, spin-polarised): 28 s on 4 vCPUs (Intel Xeon).", "r²SCAN+rVV10 relaxation, 2 runs (17 atoms): 8 s (100 k-points, 2 steps) and 14 s (25 k-points, 6 steps) on 16 vCPUs (Intel Xeon).", "r²SCAN+rVV10 single point with band energies, 3 runs (17 atoms, 25 k-points): from 7 s (bands at 16 k-points) to 14 s (bands at 30 k-points) on 16 vCPUs (Intel Xeon), summing to 29 s.", "Together these used 16 vCPU-minutes."]}}